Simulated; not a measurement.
{"formula": "C34H18O20Sr5", "space_group": "P-1", "property": "refractive index and optical absorption", "method": {"name": "r²SCAN+rVV10 by independent particles, moved to HSE06's gap, without excitons, local fields, phonons or spin–orbit coupling", "program": "dft", "known_error": "In our tests on 54 crystals with direct gaps over 1.2 eV, it missed the refractive index measured below the gap by 3% on average, while Abbe numbers were about a quarter too high, and absorption near the edge was often only half the measured."}, "notes": ["Local fields would lower the index and the absorption most for light polarised perpendicular to its layers. In our tests on four layered semiconductors, that index less the one within the layers was 0.2 to 0.6 too high, so a large birefringence may be half the real one, and a small one many times too small or of the wrong sign.", "Coordinates of k are in the reciprocal axes of the conventional cell.", "The remaining notes are on the crystal's structure and ground state.", "The gap in r²SCAN+rVV10 is typically 20 to 30% too narrow, by our tests."], "values": {"refractive_index_at_long_wavelengths": 1.75, "electronic_permittivity": 3.06, "refractive_index_at_589_nm": 1.79, "refractive_index_at_589_nm_by_polarisation": {"at 22° from b": 1.67, "at 37° from a": 1.8, "nearly perpendicular to the ab plane": 1.89}, "birefringence_at_long_wavelengths": 0.194, "birefringence_at_589_nm": 0.221, "abbe_number": 26, "onset_of_direct_absorption_at_1_per_μm_eV": 4.67, "onset_above_band_gap_eV": 0.0, "onset_of_direct_absorption_at_10_per_μm_eV": 4.78, "direct_absorption_at_589_nm_per_μm": 0, "efficiency_of_an_ideal_solar_cell_0.5_μm_thick_by_direct_absorption_percent": 0.0}, "structure": {"cell": {"a": 6.954, "b": 10.148, "c": 12.322, "alpha": 91.33, "beta": 89.66, "gamma": 104.2}, "sites": [["Sr", "1a", 0, 0, 0], ["Sr", "2i", 0.1247, 0.3787, 0.1169], ["Sr", "2i", 0.4315, 0.7898, 0.0553], ["H", "2i", -0.0242, 0.1832, 0.6701], ["H", "2i", 0.0758, 0.3114, 0.4973], ["H", "2i", 0.1111, 0.8757, 0.6317], ["H", "2i", 0.1901, 0.1529, 0.3756], ["H", "2i", 0.2644, 0.8266, 0.4574], ["H", "2i", 0.3052, 0.5359, 0.5063], ["H", "2i", 0.3699, 0.6419, 0.3557], ["H", "2i", 0.4303, 0.641, 0.6842], ["H", "2i", 0.3846, 0.1855, 0.5471], ["C", "2i", 0.0724, 0.285, 0.6711], ["C", "2i", 0.0831, 0.2616, 0.8699], ["C", "2i", 0.1298, 0.3547, 0.5759], ["C", "2i", 0.1406, 0.344, 0.7714], ["C", "2i", 0.2594, 0.4827, 0.5807], ["C", "2i", 0.2649, 0.8706, 0.6285], ["C", "2i", 0.2681, 0.4745, 0.7765], ["C", "2i", 0.2797, 0.92, 0.8279], ["C", "2i", 0.2963, 0.5719, 0.2898], ["C", "2i", 0.31, 0.1015, 0.1758], ["C", "2i", 0.3273, 0.5507, 0.8817], ["C", "2i", 0.3288, 0.5417, 0.6803], ["C", "2i", 0.3508, 0.8426, 0.5315], ["C", "2i", 0.3418, 0.1439, 0.3763], ["C", "2i", 0.3757, 0.892, 0.7238], ["C", "2i", 0.4262, 0.1151, 0.2782], ["C", "2i", 0.4519, 0.1642, 0.4712], ["O", "2i", 0.0888, 0.8146, 0.1245], ["O", "2i", 0.1521, 0.1408, 0.1759], ["O", "2i", 0.1918, 0.5473, 0.9528], ["O", "2i", 0.1948, 0.457, 0.3138], ["O", "2i", 0.205, 0.8214, 0.8887], ["O", "2i", 0.2115, 0.2677, 0.9442], ["O", "2i", 0.2736, 0.0406, 0.848], ["O", "2i", 0.3235, 0.6153, 0.1938], ["O", "2i", 0.3738, 0.0515, 0.091], ["O", "2i", 0.5008, 0.6222, 0.8942]], "relaxed_in": "r²SCAN+rVV10", "starting_structure": "a measured one from the Crystallography Open Database"}, "ground_state": {"method": "r²SCAN+rVV10", "program": "dft", "energy_above_hull_meV_per_atom": 165, "magnetic_order": "none"}, "notes_on_the_results": {"notes": ["Every transition is moved up by 0.87 eV, which makes the least direct gap 4.66 eV, as in HSE06. That is also its band gap.", "The transition across r²SCAN+rVV10's least direct gap, at a point near k = (0.1, −0.08, 0.45), is weak: its Kane energy 2|p|²/m is 0.11 eV, as a mean over polarisations. The first transition at that point whose mean Kane energy is 1 eV or more lies 0.47 eV higher.", "The polarisations' onsets lie close together: their spread, from where one reaches 1 per μm to where all do, is 0.03 eV.", "Up to 12 eV, the mean ε₂, smoothed by 0.1 eV, has peaks of 2.8 at 5.2 eV, 3.5 at 5.7 eV and 1.7 at 7.8 eV.", "The onsets share the error of HSE06's gap. In our tests on crystals other than halides to which it gave 4 to 6 eV, HSE06 missed 14 measured band gaps by 0.4 eV on average, nearly always too narrow, and 28 edges of absorption by as much, either way."]}, "run_times": {"this_property": ["HSE06 single point with band energies (77 atoms, 8 k-points, bands at 7 k-points): 50 s on 32 vCPUs (AMD EPYC).", "r²SCAN+rVV10 single point with independent-particle optics (77 atoms, 24 k-points, 383 bands, k·p interpolation between the k-points): 97 s on 16 vCPUs (AMD EPYC).", "r²SCAN+rVV10 single point with independent-particle optics (77 atoms, 24 k-points, 1 k-point for the optics, 145 empty bands): 60 s on 16 vCPUs (AMD EPYC).", "Together these used 69 vCPU-minutes."]}}